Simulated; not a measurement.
{"formula": "GeCPH6Cl3", "space_group": "P1", "property": "effective masses", "method": {"name": "r²SCAN+rVV10 without spin–orbit coupling or phonons, as the bare bands' conductivity masses, averaged over each edge's carriers at 300 K", "program": "The DFT code and BoltzTraP2 26.3.1", "known_error": "We have no test on crystals of molecules, whose masses depend strongly on the functional, and whose real carriers often hop as small polarons."}, "notes": ["A carrier's mass is the harmonic mean over directions.", "The distance to the next band is the least at one k-point, among the states within 0.1 eV of the edge.", "Coordinates of k are in the reciprocal axes of the conventional cell.", "The remaining notes are on the crystal's structure and ground state.", "In a crystal of molecules, the gap in r²SCAN+rVV10 was typically 35 to 45% narrower than by G₀W₀ in our tests."], "caution": "The crystal's structure or ground state is in some doubt; see the notes after the results.", "values": {"electron_mass_mₑ": 0.76, "electron_masses_by_direction_mₑ": {"at 11° from b": 0.39, "at 12° from the normal to the ab plane": 1.1, "at 3° from the normal to the bc plane": 2.2}, "electron_density_of_states_mass_mₑ": 1.5, "effective_density_of_conduction_states_at_300_K_per_cm3": 4.4e+19, "conduction_bottom_at": "near k = (0.36, 0.52, 0.58)", "distance_to_the_next_conduction_band_eV": 0.08, "hole_mass_mₑ": 0.97, "hole_masses_by_direction_mₑ": {"at 2° from the normal to the ac plane": 0.59, "at 16° from a": 1.1, "at 18° from the normal to the ab plane": 2.0}, "hole_density_of_states_mass_mₑ": 1.0, "effective_density_of_valence_states_at_300_K_per_cm3": 2.6e+19, "valence_top_at": "zone-boundary point k = (0.5, 0.5, 0.5)", "distance_to_the_next_valence_band_eV": 1.41}, "structure": {"cell": {"a": 5.757, "b": 5.654, "c": 5.698, "alpha": 79.21, "beta": 81.16, "gamma": 81.31}, "sites": [["Ge", "1a", 0, 0, 0], ["C", "1a", 0.4468, 0.356, 0.3397], ["P", "1a", 0.5377, 0.5224, 0.5375], ["H", "1a", 0.3681, 0.5373, 0.7403], ["H", "1a", 0.2782, 0.447, 0.2839], ["H", "1a", 0.5685, 0.7587, 0.4241], ["H", "1a", 0.4247, 0.1737, 0.4351], ["H", "1a", 0.5805, 0.3509, 0.1827], ["H", "1a", 0.7534, 0.4163, 0.6182], ["Cl", "1a", 0.4121, 0.9684, 0.9216], ["Cl", "1a", 0.9953, 0.9514, 0.4163], ["Cl", "1a", 0.9698, 0.5881, 1.0076]], "relaxed_in": "r²SCAN+rVV10", "starting_structure": "a calculated one from the Alexandria database"}, "ground_state": {"method": "r²SCAN+rVV10", "program": "dft", "energy_above_hull_meV_per_atom": 0, "magnetic_order": "none"}, "notes_on_the_results": {"notes": ["The remaining notes are on the crystal's structure and ground state.", "The crystal's relaxation moved far from the starting structure."]}, "run_times": {"this_property": ["r²SCAN+rVV10 single point with band energies, 5 runs (12 atoms, 48 k-points): from 13 s (bands at 162 k-points) to 24 s (bands at 320 k-points) on 16 vCPUs (Intel Xeon), summing to 80 s.", "r²SCAN+rVV10 single point with band energies (12 atoms, 48 k-points, bands at 1 k-point): 20 s on 4 vCPUs (Intel Xeon).", "BoltzTraP2, band interpolation and Boltzmann transport (12 atoms, 4 bands, 665 irreducible k-points): 10 s on 4 vCPUs (Intel Xeon).", "Together these used 23 vCPU-minutes."]}}